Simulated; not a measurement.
{"formula": "FeSi4As4", "space_group": "P1", "property": "refractive index and optical absorption", "method": {"name": "r²SCAN by independent particles, moved to HSE06's gap, without excitons, local fields, phonons or spin–orbit coupling", "program": "dft", "known_error": "In our tests on 54 crystals with direct gaps over 1.2 eV, it missed the refractive index measured below the gap by 3% on average, while Abbe numbers were about a quarter too high, and absorption near the edge was often only half the measured."}, "notes": ["The onsets share the error of HSE06's gap. In our tests on eight compounds of Cr, Fe, Co or Ni without moments, HSE06's gap was always wider than the measured one, by 0.5 to 2.3 eV, about as much as it lay above plain r²SCAN's.", "Coordinates of k are in the reciprocal axes of the conventional cell.", "The remaining notes are on the crystal's structure and ground state.", "r²SCAN puts the magnetic metals Cr, Fe and Co too low in energy beside many of their compounds, so one that has been made can seem unstable, most of all where that element is among its competing phases.", "The gap in r²SCAN is typically 20 to 30% too narrow, by our tests."], "caution": "Some of these results are doubtful; see the notes after them.", "structure": {"cell": {"a": 5.073, "b": 5.781, "c": 6.3, "alpha": 85.16, "beta": 68.42, "gamma": 70.17}, "sites": [["Fe", "1a", 0, 0, 0], ["Si", "1a", 0.2402, 0.3536, 0.4351], ["Si", "1a", 0.3345, 0.6206, 0.8926], ["Si", "1a", 0.6936, 0.7943, 0.2132], ["Si", "1a", 0.8551, 0.98, 0.7082], ["As", "1a", 0.1617, 0.0223, 0.3142], ["As", "1a", 0.3335, 0.2321, 0.7744], ["As", "1a", 0.6372, 0.4163, 0.1194], ["As", "1a", 0.7621, 0.6573, 0.5694]], "relaxed_in": "r²SCAN", "starting_structure": "a calculated one from the Alexandria database"}, "values": {"refractive_index_at_long_wavelengths": 3.8, "electronic_permittivity": 14.4, "refractive_index_at_589_nm": 4.67, "refractive_index_at_589_nm_by_polarisation": {"at 30° from c": 4.49, "at 32° from b": 4.59, "at 43° from a": 4.93}, "birefringence_at_long_wavelengths": 0.206, "birefringence_at_589_nm": 0.44, "abbe_number": null, "onset_of_direct_absorption_at_1_per_μm_eV": 1.92, "onset_above_band_gap_eV": 0.17, "onset_of_direct_absorption_at_10_per_μm_eV": 2.36, "direct_absorption_at_589_nm_per_μm": 4.1, "efficiency_of_an_ideal_solar_cell_0.5_μm_thick_by_direct_absorption_percent": 21.6}, "ground_state": {"method": "r²SCAN", "program": "dft", "energy_above_hull_meV_per_atom": 82, "magnetic_order": "none"}, "notes_on_the_results": {"notes": ["Every transition is moved up by 0.48 eV, which makes the least direct gap 1.87 eV, as in HSE06. The band gap in HSE06 is 1.74 eV, and without phonons nothing is absorbed between the two.", "The transition across r²SCAN's least direct gap, at a point near k = (0.09, 0.02, −0.26), is weak: its Kane energy 2|p|²/m is 0.08 eV, as a mean over polarisations. The first transition at that point whose mean Kane energy is 1 eV or more lies 1.59 eV higher.", "Some polarisation reaches 1 per μm at 1.87 eV, and at 2.06 eV all of them do, a spread of 0.19 eV. The first polarisation lies at 23° from b and the last at 16° from c, 74° apart.", "Up to 9 eV, the mean ε₂, smoothed by 0.1 eV, has a peak of 26 at 4.0 eV.", "Light of 589 nm lies above the direct gap, so the index there is the real part of a complex one, which we haven't tested and which can change fast with the wavelength. The mean index rises by 0.6401 from 656 to 486 nm, for an Abbe number of 5.7, which doesn't count, since the crystal absorbs at or near those wavelengths.", "Sunlight (AM1.5G) offers 21.3 mA/cm² above the band gap of 1.74 eV, of which a film 500 nm thick on a mirror, with no reflection at its front, absorbs 16.4 by direct transitions. With only the radiative loss of a perfect absorber with that gap, a film's efficiency would be 21.6%.", "If this gap lies between the filled and the empty d levels of Fe, HSE06 may overstate it, since in pyrite it sets such levels over 1 eV farther apart than GW does (Zhang and Jiang, 2021, Front. Chem. 9, 747972). The onsets would then be too high, and the index too low."]}, "run_times": {"this_property": ["HSE06 single point with band energies (9 atoms, 120 k-points, bands at 10 k-points): 35 s on 16 vCPUs (AMD EPYC).", "r²SCAN single point with independent-particle optics (9 atoms, 120 k-points, 60-point k-mesh for the optics, 84 bands, k·p interpolation between the k-points): 47 s on 4 vCPUs (AMD EPYC).", "r²SCAN single point with independent-particle optics (9 atoms, 120 k-points, 1 k-point for the optics, 18 empty bands): 30 s on 4 vCPUs (AMD EPYC).", "Together these used 14 vCPU-minutes."]}}